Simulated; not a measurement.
{"reaction": "OsO → Os + O", "what": "Loss of O from osmium monoxide as an atom, in the gas", "about": "Each species is calculated as one uncharged molecule in vacuum, in its lowest form found, whatever its form in a real solid, liquid or vapour. Molecules are chosen to fill series, and some have never been made.", "series": ["Loss of O from MO as an atom, in the gas", "Loss of O from OsOₙ as an atom, in the gas"], "method": {"program": "The DFT code, in Gaussian basis sets, with all electrons and scalar relativity (X2C).", "structures": "Shapes, conformers and spins were searched with the learned potential OrbMol-v2. The lowest few of each spin were then relaxed in PBE0-D3(BJ), which also gave the harmonic vibrations. That used x2c-TZVPPall on C and H, and the energies' basis on other atoms.", "energies": "Single points on those structures, each with a search for lower electronic states, in x2c-TZVPPall (quadruple zeta from K on) with added diffuse functions, and with no counterpoise correction. Open shells are unrestricted, and so is a singlet where that lowers it. Each species has the spin that is lowest in ωB97M-V, which is the main method. ωB97M(2) is a double hybrid. Its second-order term can fail badly for a partly filled d shell, above all in the first row.", "CCSD(T)": "On restricted Hartree–Fock orbitals, in x2c-TZVPPall, plus MP2's change on going to x2c-QZVPPall with added diffuse functions. Hf to Hg instead have cc-pwCVTZ-PP and cc-pwCVQZ-PP, with core potentials. The valence is correlated, with any shells just under it, and the rest is frozen. It isn't extrapolated to a complete basis. Where CCSD(T)'s reference wasn't Hartree–Fock's lowest determinant, both runs of MP2 kept that reference, by maximum overlap. ", "thermal_terms": "An ideal gas at 1 bar, of rigid rotors with PBE0-D3(BJ)'s unscaled harmonic vibrations. The entropy of modes under about 100 cm⁻¹ is damped by Grimme's formula. Only one conformer counts, so entropies and free energies of floppy molecules are rough. All the methods share these terms, and the spin–orbit shift.", "charges_and_bond_orders": "Intrinsic charges and spin populations come from the DFT code's own form of intrinsic atomic orbitals, and bond orders are Wiberg–Mayer indices in similar orbitals.", "spin_orbit_coupling": "Only degenerate radicals' first-order lowering is counted, from their PBE0 orbitals, or for a free atom from the DFT code's built-in PBE atom."}, "check_against_measurements": "This reaction counts as unchecked, as the check had too few cases like it. On 30 measured transition metals' bond enthalpies (nearly all to F, Cl or methyl, and none of them to Zr or Hf), ωB97M-V is off by a mean of 18 kJ/mol (4.8%), and passes the marks that were set beforehand.", "check_of_the_search": "Of 139 random reactions that were searched again, with 2.5 times the effort and other random starts, 0 of 263 species and 2 of 32 saddles came out over 4 kJ/mol lower. The largest fall in a barrier was 41 kJ/mol (13%). The reaction enthalpies moved by a mean of 0.1 kJ/mol (0.04%). That leaves out 1 whose repeat hadn't ended.", "doubts": ["OsO has a degenerate ground state, whose spin–orbit lowering (about 37 kJ/mol to first order) is treated only roughly, and may be missed in part or wholly. Every method shares that error.", "Os has a degenerate ground state, whose spin–orbit lowering (about 39 kJ/mol to first order) is treated only roughly, and may be missed in part or wholly. Every method shares that error.", "Some of these results are doubtful; see the notes after them."], "products_less_reactants": {"enthalpy_at_298_K_kJ_per_mol": {"ωB97M-V": 465.5, "PBE0-D3(BJ)": 496.4, "r²SCAN-D4": 546.9, "ωB97M(2)": 499.5, "CCSD(T)": 478.8}, "agreement": "The 5 values agree on its sign. They span 81 kJ/mol, or 17% of ωB97M-V's.", "its_parts_kJ_per_mol": {"ωB97M-V electronic energy": 470.9, "spin–orbit shift": -3.6, "PBE0-D3(BJ) zero-point energy": -5.9, "heating to 298 K": 4.1}, "PBE0-D3(BJ)_entropy_at_298_K_J_per_mol_K": 112, "ωB97M-V_Gibbs_energy_at_1_bar_kJ_per_mol": {"298 K": 432, "500 K": 409, "700 K": 386}, "D3(BJ)_dispersion's_part_of_PBE0's_value_kJ_per_mol": 1.7}, "the_broken_bond_in_PBE0-D3(BJ)": {"ligand": "O", "distances_Å": {"Os–O": 1.702}, "bond_order": 1.91, "relaxed_force_constant_N_per_m": 839, "ligand's_intrinsic_charge_e": -0.65, "ligand's_Bader_charge_e": -0.76, "electronic_energy_to_part_the_unrelaxed_fragments_kJ_per_mol": 498, "their_relaxation_afterwards_kJ_per_mol": {"the rest": 0, "the ligand": 0}}, "ceilings_on_the_rate": {"method": "A rough ceiling, as no path was searched: the equilibrium constant, times the rate at which the two products would rejoin if every collision of hard spheres 5 Å across did so, and at most kT/h. A barrier to rejoining, a change of spin or the need to line up makes the real rate lower, perhaps by powers of ten. It's the forward rate alone, in the high-pressure limit, so a small molecule at a reactor's pressure can be far slower, and a surface far faster. The rates aren't checked against measurements, and an error of 10 kJ/mol changes one 8-fold at 300 °C. The methods share their entropies, whose error can be tenfold too, and isn't in the spread.", "200 °C": {"log10_of_the_rate_per_s": {"ωB97M-V": -35.5, "PBE0-D3(BJ)": -38.9, "r²SCAN-D4": -44.5, "ωB97M(2)": -39.3, "CCSD(T)": -37.0}, "spread_across_methods_in_powers_of_ten": 9.0, "in_ωB97M-V": {"set_by": "the products' parting", "ΔH_kJ_per_mol": 467, "log10_of_the_prefactor_of_exp(−ΔH/RT)_per_s": 16.1}}, "300 °C": {"log10_of_the_rate_per_s": {"ωB97M-V": -26.5, "PBE0-D3(BJ)": -29.4, "r²SCAN-D4": -34.0, "ωB97M(2)": -29.6, "CCSD(T)": -27.8}, "spread_across_methods_in_powers_of_ten": 7.4, "in_ωB97M-V": {"set_by": "the products' parting", "ΔH_kJ_per_mol": 468, "log10_of_the_prefactor_of_exp(−ΔH/RT)_per_s": 16.1}}, "400 °C": {"log10_of_the_rate_per_s": {"ωB97M-V": -20.2, "PBE0-D3(BJ)": -22.6, "r²SCAN-D4": -26.6, "ωB97M(2)": -22.9, "CCSD(T)": -21.3}, "spread_across_methods_in_powers_of_ten": 6.3, "in_ωB97M-V": {"set_by": "the products' parting", "ΔH_kJ_per_mol": 468, "log10_of_the_prefactor_of_exp(−ΔH/RT)_per_s": 16.1}}}, "species": [{"species": "OsO", "name": "osmium monoxide", "formula": "OOs", "spin": "quintet", "⟨S²⟩_in_ωB97M-V": 6.021, "spins_tried": ["singlet", "triplet", "quintet", "septet"], "electronic_energies_of_other_low_spins_over_this_one_kJ_per_mol": {"broken-symmetry singlet (a mixture of spins, with ⟨S²⟩ = 0.99 in ωB97M-V)": {"ωB97M-V": 9.4, "PBE0-D3(BJ)": 13.8, "r²SCAN-D4": 8.9, "ωB97M(2)": -17.7}, "triplet": {"ωB97M-V": 10.1, "PBE0-D3(BJ)": 15.5, "r²SCAN-D4": 11.8, "ωB97M(2)": -9.9}}, "starts_relaxed": {"by the learned potential": 40, "by DFT, until clearly higher": 4}, "in_PBE0-D3(BJ)": {"bonds_to_the_centre": [{"ligand": "O", "count": 1, "distances_Å": {"Os–O": 1.702}, "bond_order": 1.91, "relaxed_force_constant_N_per_m": 839, "ligand's_intrinsic_charge_e": -0.65}], "centre's_charge_e": {"intrinsic": 0.65, "Bader": 0.76}, "centre's_intrinsic_spin_population": 3.38, "dipole_moment_D": 3.24, "highest_filled_level_eV": -6.39, "orbital_gap_eV": 2.69, "zero_point_energy_kJ_per_mol": 5.9, "entropy_at_298_K_J_per_mol_K": 242, "strongest_harmonic_infrared_bands_[cm⁻¹,km/mol]": [[982, 120]], "atoms_Å": "Os 0.000 0.000 0.000; O -1.105 -1.266 -0.271"}}, {"species": "Os", "name": "osmium atom", "formula": "Os", "spin": "quintet", "⟨S²⟩_in_ωB97M-V": 6.01, "spins_tried": ["singlet", "triplet", "quintet"], "in_PBE0-D3(BJ)": {"centre's_intrinsic_spin_population": 4.0, "dipole_moment_D": 0.0, "highest_filled_level_eV": -5.9, "orbital_gap_eV": 2.73, "zero_point_energy_kJ_per_mol": 0.0, "entropy_at_298_K_J_per_mol_K": 193, "atoms_Å": "Os 0.000 0.000 0.000"}}, {"species": "O", "name": "oxygen atom", "formula": "O", "smiles": "[O]", "spin": "triplet", "⟨S²⟩_in_ωB97M-V": 2.004}], "notes_on_the_results": {"doubts": ["The methods disagree on the spin of OsO: the broken-symmetry singlet (a mixture of spins, with ⟨S²⟩ = 0.99 in ωB97M-V) is lower in ωB97M(2). Every value is for the quintet.", "The methods disagree on the spin of OsO: the triplet is lower in ωB97M(2). Every value is for the quintet.", "The DFT code warned of OsO in CCSD(T) (reference not lowest), so that method's value is less sure."]}, "run_times": ["search over shapes, conformers and spins, with the learned potential OrbMol-v2 (2 atoms): 17 s on 4 vCPUs (AMD EPYC).", "PBE0-D3(BJ) relaxations and vibrations, in the DFT code, 3 runs (1 to 2 atoms): 5 to 486 s each on 4 vCPUs (AMD EPYC, Intel Xeon).", "single points in four functionals, with PBE0's charges and bond orders, in the DFT code, 5 runs (1 to 2 atoms): 4 to 260 s each on 4 vCPUs (AMD EPYC).", "PBE0 single points without and with spin–orbit coupling, in the DFT code, 3 runs (1 to 2 atoms): 5 to 41 s each on 4 vCPUs (AMD EPYC).", "CCSD(T) in a triple-zeta basis, and MP2 in a quadruple-zeta one, in the DFT code, 4 runs (1 to 2 atoms): 4 to 82 s each on 4 vCPUs (AMD EPYC, Intel Xeon).", "PBE0-D3(BJ) single points of the two unrelaxed fragments, in the DFT code (1 atoms): 15 s on 4 vCPUs (AMD EPYC)."]}